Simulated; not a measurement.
{"formula": "Mg6SnO8", "space_group": "Fm-3m", "property": "point defect", "of": {"defect": "interstitial H"}, "method": {"name": "DD-RSH-CAM supercell at one k-point, with the atoms held where r²SCAN left them after a search in PBEsol, and corrected for its size", "program": "VASP 6.6.1, with our DFT code for the band gap and the permittivities, and pydefect 0.10.1 for the correction"}, "notes": ["Charges from +1 to −1 were calculated, in a supercell of 90 atoms whose images lie 10.5 Å apart. There, at one mean-value k-point, away from Γ, VASP relaxed eleven defect structures with PBEsol, and then, with r²SCAN, the best at each charge that the defect held. A relaxation stops, often at its first step in the second functional, once it is predicted to gain under 4 meV more in the first or 8 meV in the second, and that gain is counted. One that runs out of steps may have up to 50 meV left. The size correction (after Kumagai and Oba) uses a static permittivity of 9.7.", "Only its likeliest places were calculated, so a lower one may have been missed. Only the nearest neighbours are listed, so longer bonds may be left out.", "In our tests on nine oxides of Zn, Cd or main-group metals, DD-RSH-CAM's gap was always wider than the measured one, by 0.7 eV on average. So this gap may be too wide, and levels may lie nearer one edge or both than is given.", "The remaining notes are on the crystal's structure and ground state.", "The gap in r²SCAN is typically 20 to 30% too narrow, by our tests."], "caution": "Some of these results are doubtful; see the notes after them.", "structure": {"cell": {"a": 8.537}, "sites": [["Mg", "24d", 0, 0.25, 0.25], ["Sn", "4a", 0, 0, 0], ["O", "8c", 0.25, 0.25, 0.25], ["O", "24e", 0.2391, 0, 0]], "relaxed_in": "r²SCAN", "starting_structure": "a guess, made by putting other elements into a known structure and scaling its cell"}, "values": {"host_band_gap_eV": 7.51, "stable_charges": [1, -1], "further_charges_may_be_stable": true, "transition_levels": [{"charges": "+1/-1", "above_valence_band_eV": 6.47, "below_conduction_band_eV": 1.03}]}, "ground_state": {"method": "r²SCAN", "program": "our DFT code", "energy_above_hull_meV_per_atom": 64, "magnetic_order": "none"}, "notes_on_the_results": {"notes": ["The perfect crystal gains by a distortion that a defect or a carrier set off in another calculation, so it is probably unstable at 0 K, and these numbers are for the undistorted form.", "VASP then ran DD-RSH-CAM on five of the defect's structures and on the perfect cell, with the atoms held. Those are the states that were stable in r²SCAN or might become so, and the hybrid hasn't tested any other charge. The valence-band top is the perfect cell's highest level, moved by r²SCAN's step from its k-point to the true top, and the gap of 7.5 eV is DD-RSH-CAM's by our DFT code. These values leave out spin–orbit coupling, which hardly changes the ground state's gap. DD-RSH-CAM's share of exact exchange falls from 100% at short range to 32% at long range, which is the inverse of the crystal's electronic permittivity, and is half way between at 0.3 Å.", "As the Fermi level rises through the gap, the defect's charge goes from +1 to −1. (+1/−1) lies 6.47 eV above the valence-band top and 1.03 eV below the conduction-band bottom. It takes more than one electron at once (negative U), and there the charge 0 lies 0.20 eV higher.", "Counting from the valence-band top, the study from r²SCAN's energies, in HSE06's gap of 5.6 eV, has (+1/0) at 4.21 eV. That puts (+1/0) 1.36 eV below HSE06's conduction-band bottom. That study's energy at a charge of 0 isn't plain r²SCAN's, whose self-interaction tends to spread a carrier. The trapped electron's energy is taken from its orbital, as calculated in the same structure without that carrier. Not all of that study's levels are settled.", "At a charge of +1, it has 1 O at 0.97 Å. At a charge of −1, it has 1 O at 0.97 Å, and one O atom has moved 0.8 Å towards it.", "At a charge of 0, DD-RSH-CAM leaves a force of 0.8 eV/Å, net of any in the perfect cell, on an atom of a localised state that misses being stable by 0.20 eV, so that state might gain up to some tenths of an eV by relaxing. With self-interaction taken out, the study in r²SCAN traps an electron 1.36 eV from the conduction-band bottom, at a charge of 0. Methods can differ by half an eV or more on such a carrier, even on one structure.", "In r²SCAN the lowest state at a charge of −1 came from the proton's own structure, and lies 0.73 eV below the best from the other starting structures. From +1 to that state the H stays bonded to O, and one Sn–O bond lengthens from 2.30 to 2.69 Å.", "No starting structure put a second electron into the first one's distortion, so a state with two may lie lower than any here, which would deepen its level or add one."], "on_the_method": {"known_error": "This sort of defect wasn't checked systematically, but donors' levels deeper than 0.1 eV were 0.4 eV from measured ones on average, and anion vacancies' 0.2 eV."}}, "run_times": {"this_property": ["Our DFT code, r²SCAN DFPT permittivity and Born charges with their ground state (15 atoms, 4×4×4 k-mesh, further k-points of its own for the field's response): 15 s on 4 vCPUs (AMD EPYC).", "Our DFT code, RPA@r²SCAN dielectric matrix at one q-point with its ground state (15 atoms, 4 k-points, 649 empty bands, 150 eV screening cutoff): 9 s on 16 vCPUs (AMD EPYC).", "Our DFT code, DD-RSH-CAM single point (15 atoms, 3×3×3 k-mesh): 14 s on 16 vCPUs (AMD EPYC).", "Our DFT code, DD-RSH-CAM's screened stand-in single point with band energies (15 atoms, 3×3×3 k-mesh, bands at 1 k-point): 16 s on 16 vCPUs (AMD EPYC).", "Our DFT code, HSE06 single point with band energies (15 atoms, 3×3×3 k-mesh, bands at 1 k-point): 12 s on 16 vCPUs (AMD EPYC).", "Our DFT code, r²SCAN single point with band energies (15 atoms, 5×5×5 k-mesh, bands at 4 k-points): 4 s on 4 vCPUs (AMD EPYC).", "Our DFT code, r²SCAN DFPT Γ-point phonons, permittivity and Born charges with their ground state (15 atoms, 4×4×4 k-mesh, further k-points of its own for the field's response): 16 s on 16 vCPUs (AMD EPYC).", "pydefect, finite-size charge corrections, 19 runs: 2 to 4 s each on 4 vCPUs (AMD EPYC), summing to 46 s.", "Its runs, timed or not, include those on the perfect crystal, and the semilocal search for the defect's structures."]}}